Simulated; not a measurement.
{"formula": "Na2MnZr2Te6", "space_group": "C2/m", "property": "relaxed structure and formation energy", "method": {"name": "r²SCAN+rVV10", "program": "dft"}, "notes": ["A learned potential took the relaxation's first steps, and DFT finished it. No distortion of lower symmetry was looked for, except any that an order of spins or orbitals brings, so the crystal may be unstable against one.", "The values with spin–orbit coupling rest on a further run, with no atom moved and the spins started along c. All the others leave it out.", "The hull is built from a list of measured and predicted phases of these elements, in the same method. Most of those were relaxed by a learned potential and then loosely by DFT, which in a few left the potential's cell as it was.", "In our tests the cohesive energies of 22 transition metals missed by 0.4 eV per atom on average, and a compound carries its elements' errors in proportion.", "A label such as Te1 counts that element's sites, in the structure's order.", "The formation energy is relative to bcc Na, antiferromagnetic δ-Mn (lower in r²SCAN+rVV10 than its usual form), ω-Zr (lower in r²SCAN+rVV10 than its usual form) and trigonal Te.", "Our list of phases has no other structure of this formula, so none was compared.", "Its gap is called direct or indirect in the zone of the magnetic cell, which is twice as large as the crystal's primitive cell and folds its bands.", "Its band edges weren't searched for again with spin–orbit coupling, so its gap with that may be too wide. Its two gaps alone don't show whether spin–orbit coupling has inverted the bands.", "Without a U, the gap in r²SCAN+rVV10 of a compound with moments on an open d shell can be several times too narrow.", "With spin–orbit coupling a gap in r²SCAN+rVV10 is usually too narrow, unless the bands are inverted, so it needn't be nearer the real one than the gap without.", "r²SCAN+rVV10 can choose the wrong magnetic order, or give one to a crystal that really has none."], "structure": {"cell": {"a": 7.146, "b": 12.432, "c": 7.848, "beta": 107.97}, "sites": [["Na", "4g", 0, 0.1663, 0], ["Mn", "2c", 0, 0, 0.5], ["Zr", "4h", 0, 0.3318, 0.5], ["Te", "4i", 0.2608, 0, 0.2775], ["Te", "8j", 0.2439, 0.1652, 0.7246]], "relaxed_in": "r²SCAN+rVV10", "before_relaxation": {"source": "a calculated one from the Alexandria database", "space_group": "C2/m", "cell": {"a": 7.142, "b": 12.469, "c": 8.077, "beta": 107.63}, "sites": [["Na", "4g", 0, 0.1677, 0], ["Mn", "2c", 0, 0, 0.5], ["Zr", "4h", 0, 0.3319, 0.5], ["Te", "4i", 0.2569, 0, 0.2845], ["Te", "8j", 0.2408, 0.1643, 0.719]]}}, "values": {"formation_energy_eV_per_atom": -0.98, "energy_above_hull_meV_per_atom": 26, "cohesive_energy_eV_per_atom": 3.95, "band_gap_eV": 0.52, "gap_is_direct": false, "least_direct_gap_eV": 0.53, "density_g_per_cm3": 5.25, "volume_Å3_per_atom": 30.14, "magnetic_order": "antiferromagnetic", "kind_of_order_is_decided_in_this_method": true, "net_moment_μB_per_formula_unit": 0.0, "formation_energy_with_spin_orbit_eV_per_atom": -0.973, "band_gap_with_spin_orbit_eV": 0.22, "dimensions_of_bonding": 3, "is_polar": false, "nearest_neighbours_Å": {"Mn–Te": 2.91, "Zr–Te": 2.91, "Na–Te": 3.16}, "neighbours": {"Na": "6 Te (4 at 3.16 and 2 at 3.17 Å) [NaTe₆ octahedron, angles 82 to 98°]", "Mn": "6 Te (4 at 2.91 and 2 at 2.92 Å) [MnTe₆ octahedron]", "Zr": "6 Te (2 at 2.91 and 4 at 2.92 Å) [ZrTe₆ octahedron]", "Te1": "2 Zr at 2.92 Å, 1 Mn at 2.92 Å and 2 Na at 3.16 Å", "Te2": "2 Zr at 2.91 and 2.92 Å, 1 Mn at 2.91 Å and 2 Na at 3.16 and 3.17 Å"}, "lowest_mixture_of_other_formulas": [{"formula": "Na2ZrTe3", "space_group": "C2/m", "share_of_atoms": 0.545, "formation_energy_eV_per_atom": -1.127, "structure_is_by_analogy": true}, {"formula": "ZrTe2", "space_group": "P-3m1", "share_of_atoms": 0.273, "formation_energy_eV_per_atom": -1.057, "structure_is_from": "the Materials Project"}, {"formula": "MnTe", "space_group": "P4/nmm", "share_of_atoms": 0.182, "formation_energy_eV_per_atom": -0.568, "structure_is_from": "our own calculations"}], "energy_above_that_mixture_meV_per_atom": 26}, "notes_on_the_results": {"notes": ["Through its 6 Te, Na shares edges with 3 Na, 2 Mn and 4 Zr, and corners with 2 Mn and 4 Zr. Through its 6 Te, Mn shares edges with 4 Na and 6 Zr, and corners with 4 Na. Through its 6 Te, Zr shares edges with 4 Na, 3 Mn and 3 Zr, and corners with 4 Na.", "The MnTe in the mixture lies 12 meV per atom below its usual form, which is in space group P6_3/mmc (COD 1537607)."], "on_the_method": {"known_error": "On compounds with a large volume per atom in our tests, it missed measured formation enthalpies by 0.06 eV per atom and volumes by 1.7% on average. Its competing phases and elements may have used any of our builds. Put on one zero, their energies agreed within 0.13 meV per atom in nine of ten, but about one magnetic run in fifty ended in another state."}}, "run_times": {"relaxation_and_ground_state": ["The learned potential PET-OMat, first guess at the structure, which DFT may not use (11 atoms): 12 s on 4 vCPUs (AMD EPYC).", "r²SCAN+rVV10 single point, 4 runs (11 atoms, spin-polarised): from 16 s (36 k-points, light settings) to 20 s (40 k-points, light settings) on 4 vCPUs (Intel Xeon), summing to 73 s.", "r²SCAN+rVV10 single point, 9 runs (spin-polarised): from 9 s (22 atoms, 20 k-points, light settings) to 32 s (22 atoms, 72 k-points) on 16 vCPUs, summing to 2.6 min.", "r²SCAN+rVV10 relaxation (11 atoms, 4×4×4 k-mesh, spin-polarised, 6 steps): 17 s on 16 vCPUs (Intel Xeon).", "r²SCAN+rVV10 single point (22 atoms, 72 k-points, spin-polarised): 5.1 min on 32 vCPUs (Intel Xeon).", "r²SCAN+rVV10 single point with band energies, 3 runs (22 atoms, spin-polarised): from 27 s (18 k-points, bands at 12 k-points) to 2.4 min (72 k-points, bands at 129 k-points) on 16 vCPUs (Intel Xeon), summing to 3.8 min.", "r²SCAN+rVV10+SOC single point with band energies (22 atoms, 18 k-points, bands at 12 k-points): 1.9 min on 16 vCPUs (Intel Xeon).", "Together these used 5.1 vCPU-hours."]}}